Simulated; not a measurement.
{"formula": "Pt2SnS6", "space_group": "C2/m", "property": "point defect", "of": {"defect": "Sm on Pt's site"}, "method": {"name": "r²SCAN+rVV10 supercell at one k-point, searched from several starting structures in PBEsol, corrected for its size, and set against HSE06's band edges, with the 4f electrons of Sm held in the core, as many as Sm³⁺ has", "program": "VASP 6.6.1, with our DFT code for the band edges and the permittivity, and pydefect 0.10.1 for the correction", "known_error": "This sort of defect wasn't checked systematically, but donors' levels deeper than 0.1 eV were 0.4 eV from measured ones on average, and anion vacancies' 0.6 eV; any level at which the 4f shell of Sm gains or loses an electron is missing, and so is any charge that needs one, and localised holes were up to 0.8 eV too deep; formation energies were 0.5 eV off for Schottky and Frenkel pairs, nearly all in halides, and a like calculation of neutral oxygen vacancies was 0.8 eV off."}, "notes": ["Charges from +1 to −1 were calculated, in a supercell of 54 atoms whose images lie 10.7 Å apart. There, at one mean-value k-point, away from Γ, VASP relaxed nine defect structures with PBEsol, and then, with r²SCAN+rVV10, the best at each charge that the defect held. A relaxation stops, often at its first step in the second functional, once it is predicted to gain under 4 meV more in the first or 8 meV in the second, and that gain is counted. One that runs out of steps may have up to 50 meV left. The size correction (after Kumagai and Oba) uses a static permittivity of 6.4 to 16.0 by axis.", "The competing phases have Sm only as trivalent, so a real phase with another valence could raise the defect's least cost.", "The 4f electrons of Sm are held in the core, so any band edge, level or trapping that they would bring is left out.", "Only the nearest neighbours are listed, so longer bonds may be left out.", "The remaining notes are on the crystal's structure and ground state.", "The gap in r²SCAN+rVV10 is typically 20 to 30% too narrow, by our tests."], "caution": "Some of these results are doubtful; see the notes after them.", "structure": {"cell": {"a": 11.417, "b": 3.579, "c": 9.937, "beta": 113.78}, "sites": [["Pt", "4i", 0.3312, 0, 0.6641], ["Sn", "2a", 0, 0, 0], ["S", "4i", 0.0165, 0, 0.2647], ["S", "4i", 0.3206, 0, 0.42], ["S", "4i", 0.3257, 0, 0.9016]], "relaxed_in": "r²SCAN+rVV10", "starting_structure": "a calculated one from the Alexandria database"}, "values": {"host_band_gap_eV": 1.93, "stable_charges": [0, -1], "further_charges_may_be_stable": true, "transition_levels": [{"charges": "0/-1", "above_valence_band_eV": 0.5, "below_conduction_band_eV": 1.43}], "formation_energy_with_fermi_level_at_valence_band_top_eV": {"0": 2.38, "-1": 2.88}, "formation_energy_with_fermi_level_in_mid_gap_eV": 1.91, "growth_for_these_energies": {"favours_the_defect": "most", "chemical_potentials_from_elements_at_0_K_eV": {"Sm": -5.69, "Pt": -0.82}, "in_equilibrium_with": ["solid PtSn₂S₆ from our own calculations", "solid SmS₂ from the Materials Project"]}, "unpaired_electrons_outside_4f_shells": {"0": 1, "-1": 0}}, "ground_state": {"method": "r²SCAN+rVV10", "program": "our DFT code", "energy_above_hull_meV_per_atom": 0, "magnetic_order": "none"}, "notes_on_the_results": {"notes": ["Aligned by the mean electrostatic potential, HSE06's valence-band top lies 0.27 eV below r²SCAN+rVV10's, and its conduction-band bottom 0.26 eV above r²SCAN+rVV10's, whose gap is 1.40 eV with the supercell's settings. These values leave out spin–orbit coupling, which widens the ground state's gap by 0.02 eV. Unless it is said below, a deep level stays put while those edges move, so its depth changes by that edge's shift.", "At the level (0/−1) the hole is localised on and around one S (one with 2 Pt and 1 Sm neighbours), though it is at the point of spreading. Its energy is taken from the orbital that it empties, in the distorted cell with that orbital filled, since r²SCAN would spread it out, and moves with the valence-band top from r²SCAN to HSE06. In our tests holes that spread this far over their neighbours came out 0.2 to 0.3 eV too deep in a cell of the usual size. It isn't known whether the defect can turn positive, since no starting structure put a second hole into the first one's distortion.", "At a charge of −1, it has 6 S at 2.64 to 2.82 Å, where Pt had 6 S at 2.39 Å. At a charge of 0 the defect has the localised hole. 26% of its orbital is on one S, with 20% in all on two Pt and 13% in all on two more S, up to 5.5 Å away. The first S's 2 bonds to Pt, of 2.41 Å, shorten by 0.05 Å, and its bond to Sm, of 2.68 Å, lengthens by 0.14 Å.", "The following capture's numbers are only for information, and aren't settled, since the carrier is loosely trapped, and in GaN such a one's emission came out 0.8 eV too low. At a charge of 0 the defect can capture an electron from the conduction-band bottom, which frees 1.43 eV. The atoms then move, by 4.4 amu^½ Å in mass-weighted distance, and give 0.18 eV to phonons, so the emission peaks at 1.25 eV. Of that relaxation, 0.04 eV is the correction for the cell's size, mostly for the ions' polarisation beyond it. The motion and its forces are only those within the cell. By the forces that set off that motion, the phonons' mean energy is 25 meV, and so the Huang–Rhys factor is 7.1. That makes the band 0.16 eV wide at half its height in the cold, and 0.23 eV at 300 K. The two states' parabolas cross 2.2 eV up, which is the classical barrier to capture without light. Any error in HSE06's gap passes into these energies.", "These further numbers aren't settled. A state at a charge of +1 isn't counted, since this method can't put a further, loosely held hole on the same footing as the trapped first one. If it is counted, then by r²SCAN+rVV10's own states, at +1, 0 and −1, without the trapped one, (+1/0) lies 0.17 eV above the valence-band top. A carrier in a wide orbital is counted from its band edge there, and moves with it from r²SCAN to HSE06. The energy of so spread a hole depends on the cell. At its one k-point, the perfect crystal's highest filled level lies 0.09 eV below the valence-band top."]}, "run_times": {"this_property": ["Our DFT code, r²SCAN single point, 2 runs (9 atoms): 9 s (54 k-points) and 17 s (240 k-points) on 4 vCPUs (AMD EPYC).", "Our DFT code, r²SCAN single point with band energies, 4 runs (9 atoms, 54 k-points): from 10 s (bands at 15 k-points) to 17 s (bands at 103 k-points) on 4 vCPUs (AMD EPYC), summing to 50 s.", "Our DFT code, HSE06 single point with band energies (9 atoms, 120 k-points, bands at 8 k-points): 2.9 min on 16 vCPUs (Intel Xeon).", "Our DFT code, r²SCAN single point with band energies (9 atoms, 135 k-points, bands at 4 k-points): 14 s on 4 vCPUs (Intel Xeon).", "Our DFT code, r²SCAN DFPT Γ-point phonons, permittivity and Born charges with their ground state (9 atoms, 120 k-points, further k-points of its own for the field's response): 1.8 min on 16 vCPUs (Intel Xeon).", "pydefect, finite-size charge corrections, 15 runs: 2 to 6 s each on 4 vCPUs (Intel Xeon), summing to 42 s.", "Its runs, timed or not, include those on the perfect crystal, and any on an element, but not those behind its hull of competing phases."]}}